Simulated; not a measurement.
{"fragment": "BBB", "formula": "B3", "face": "Al₃Ta(110)", "about": "Part of a survey of atoms and small clusters of C, B, Si and P, some with N or O, which a precursor or co-reactant might leave in the thermal atomic layer deposition of Al3Ta on itself. The slab was cut from the crystal at rev-vdW-DF2's lattice (a = 3.846, c = 8.550 Å), and is 8.1 Å thick, with its lowest 57% of atoms held and Al outermost. In rev-vdW-DF2 it had the lowest surface energy of 23 endings of 9 low-index faces that aren't polar, each in its smallest cell, at chemical potentials midway between those of the film's equilibria with its two neighbouring solids. In rev-vdW-DF2's tests of this slab with Cl, CO and an adatom, a finer k-mesh than the energies' moved an energy of adsorption by up to 0.01 eV (0.7%), a wider cell (where the site was the same) by 0.01 eV (0.6%), and more held layers by 0.04 eV (2.3%), where the percentages are of those energies' mean size.", "method": "Plane-wave PAW DFT. rev-vdW-DF2 made the structures and vibrations, from starts that learned potentials proposed, and r²SCAN+rVV10, optB88-vdW and RPBE are single points on those structures. optB88-vdW is close kin to rev-vdW-DF2, so their agreement shows little, and RPBE has no dispersion, so it binds large fragments too weakly. A star marks what is adsorbed. Each fragment is alone in its cell on a clean face, where a film that grows is crowded and rough. Energies are electronic, with no zero-point energy unless they say so. The slab is Al66Ta18, with its lowest 48 atoms held, in a cell of 1.40 nm² by 22.5 Å, with a dipole correction. Its k-mesh is 2×2 shifted for structures and 3×3 for energies, which are extrapolated from a Gaussian smearing of 0.2 eV. Each energy had a search for lower electronic states. rev-vdW-DF2's also tested for a magnet, and the other methods have spin only where it found one. Free molecules and solids were relaxed in rev-vdW-DF2 too, in cells and meshes of their own, and each method has one cutoff for them and the slab. Atoms count as bonded within 1.22 times the sum of their covalent radii plus 0.1 Å, and hollows of different stacking aren't told apart. Wavenumbers are with the slab held still, so by the reduced mass the stretch of a bond to one of its atoms is too low, by up to about half where that atom is much the lighter.", "search": "The learned potential PET-MAD relaxed 112 starts, which were made by docking it at random sites. It then tried 64 changes to the lowest. Another learned potential relaxed 144 more starts. DFT relaxed 3 of the proposed structures.", "known_errors": ["Against 9 binding energies of H, O and small molecules on Ru, Rh and Ir, derived from measurements, the mean absolute error was 0.33 eV (29% of the mean size) in rev-vdW-DF2, 0.49 (43%) in r²SCAN+rVV10, 0.33 (29%) in optB88-vdW and 0.29 (25%) in RPBE. In rev-vdW-DF2, all of them were too strong. RPBE's error is mostly that of NH₃ and two alkanes, which it binds too weakly or not at all. In rev-vdW-DF2, 7 differences between them of over 0.2 eV (0.61 on average) were 25% off, and 100% had the right sign. So rev-vdW-DF2 missed our pass mark (0.2 eV and 25%, with differences under 50% off and 85% right in sign). Trends between faces are barely tested. No measured case had a halogen, a precursor or a large ligand, or was on Mo or a compound.", "No measured case had B, Si, P, a bare cluster or a C–C scission, and the error in an energy of formation grows with each atom.", "A random 75 early fragments were searched again, about three times as hard and from another seed. In rev-vdW-DF2 that found a state over 0.1 eV lower (3% of a mean formation energy) in 6 of them, by at most 0.8 eV. The larger ones among them had had about 50 to 65 starts on PET-MAD, where later ones have 112."], "first_starts_that_became_something_else_on_PET-MAD": {"cyclo[BBB]*": 30}, "formation_energy_eV": {"reaction": "3 BH3(g) → BBB* + 4.5 H2(g)", "rev-vdW-DF2": -1.03, "r²SCAN+rVV10": -0.81, "optB88-vdW": -0.72, "RPBE": -0.38, "range": "0.65 eV, 88% of their mean size (0.31 eV without RPBE)", "signs": "agree"}, "formation_energy_per_atom_eV": {"rev-vdW-DF2": -0.34, "r²SCAN+rVV10": -0.27, "optB88-vdW": -0.24, "RPBE": -0.13}, "in_rev-vdW-DF2": {"bonded": "B to 2 Al and 1 Ta; B to 3 Al and 1 Ta (×2)", "bonds_to_the_slab_Å": {"B1–Al(s)": [2.05, 2.12], "B1–Ta(s)": [2.26], "B2–Al(s)": [2.17, 2.38, 2.57], "B2–Ta(s)": [2.55], "B3–Al(s)": [2.07, 2.24, 2.31], "B3–Ta(s)": [2.42]}, "own_bonds_Å": {"B1–B2": 1.64, "B2–B3": 1.69}, "bader_charge_e": -4.04, "bader_charges_e": {"B1": -1.53, "B2": -0.86, "B3": -1.64}, "work_function_eV": {"clean": 4.01, "with_it": 4.12}, "d_band_centre_of_the_bonded_atoms_when_clean_eV": 0.47, "largest_move_of_a_slab_atom_Å": 0.7, "wavenumbers_cm-1": "300 343 370 422 455 549 572 689 1000", "poses_and_their_eV_above_it_on_the_structures_mesh": [["B to 2 Al and 1 Ta; B to 3 Al and 1 Ta (×2)", 0.0], ["B to 3 Al and 1 Ta (×2); B to 3 Al", 0.03]], "structure_Å": "B1 0.00 0.00 0.75; B2 -1.45 -0.72 0.51; B3 -3.12 -0.94 0.42; Ta(s) 0.41 -1.06 -1.20; Al(s) -1.17 1.64 0.42; Al(s) 1.69 1.10 0.11; Al(s) -2.27 -1.10 -1.46; Al(s) -0.94 -3.20 0.06; Ta(s) -4.97 -1.03 -1.13; Al(s) -3.71 -3.15 0.13; Al(s) -3.80 1.16 0.06"}, "run_times": ["a search for a fragment's poses with the learned potential PET-MAD (87 atoms): 356 s on 16 vCPUs (Intel Xeon).", "relaxations with a learned potential, and not DFT (87 atoms): 9 s on one shared H100.", "rev-vdW-DF2 relaxation of a slab, 4 runs (84 to 87 atoms): 35 to 350 s each on 16 vCPUs (AMD EPYC, Intel Xeon).", "rev-vdW-DF2 single point on a slab, with a search for lower electronic states, 4 runs (84 to 87 atoms): 15 to 578 s each on 16 vCPUs (AMD EPYC, Intel Xeon).", "r²SCAN+rVV10 single point on a slab, with a search for lower electronic states, 2 runs (84 to 87 atoms): 89 to 118 s each on 16 vCPUs (AMD EPYC).", "optB88-vdW single point on a slab, with a search for lower electronic states, 2 runs (84 to 87 atoms): 43 to 75 s each on 16 vCPUs (AMD EPYC, Intel Xeon).", "RPBE single point on a slab, with a search for lower electronic states, 2 runs (84 to 87 atoms): 25 to 34 s each on 16 vCPUs (AMD EPYC).", "rev-vdW-DF2 force constants of an adsorbate by finite differences in the DFT code (87 atoms): 553 s on 16 vCPUs (Intel Xeon)."]}